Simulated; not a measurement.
{"material": "amorphous Hf₆₂Ti₃₈ oxide", "family": "amorphous high-κ oxides", "design": {"base": "Hf", "second": "Ti", "second_percent": 38, "third": null, "third_percent": 0, "fourth": null, "fourth_percent": 0, "nitrogen": 0}, "nominal_atomic_percent": {"Hf": 20.67, "O": 66.67, "Ti": 12.67}, "method": "One cell of this glass, which learned potentials quenched from the melt and DFT then relaxed. One cell's values scatter about the glass's. Springs kept the hot anions from pairing. So fast a quench leaves more disorder than a real glass has, and the composition may really crystallise or unmix. VASP then calculated the cells in r²SCAN+rVV10 at one k-point, without spin. A learned potential proposes how the ions follow a strain or a field, and directions in which it slides are pinned. That can leave one cell's modulus a fifth too high. The moduli are Voigt's averages, an upper bound. Neighbours are counted within 1.32 times the cation's usual distance to its three nearest anions, and their means are over the cations. The mean bond length averages each kind of bond's median. The formation energy is from the elements' crystals and molecules, with no correction. The electrons' responses are plain r²SCAN's. The spectrum is of independent electrons on a finer mesh, with the empty bands raised by HSE06's shift. Tauc's line is fitted where α is 30,000 to 200,000 per cm, and no gap is given where it ends well below the cells' lowest transitions. The index is at 633 nm, from ε∞ in a finite field, with that spectrum's dispersion.", "check_against_measurements": {"summary": "Against measurements on dense films and bulk glasses of oxides and oxynitrides, this method's mean error, and its root-mean-square error in a change, were: density 1% low and 5% (45 cases); Young's modulus 18% low and 21% (29 cases); index 1% high and 3% (34 cases); dielectric constant κ 3% low and 37% (76 cases); Tauc gap 13% low and 23% (31 cases, and 1 with no value). Over amorphous materials of all sorts, they were 1% high and 2% for 50 bond lengths, and 1% high and 13% for 53 coordination numbers. No formation energy or thermal conductivity was compared.", "properties": {"density": {"bar": "met", "least_change_taken_as_resolved": "12%"}, "Young's modulus": {"bar": "missed, with an error in a change of 21% (23% among films), against a bar of 11% and 64% for predicting no change", "least_change_taken_as_resolved": "26%"}, "refractive index": {"bar": "missed, with an error in a change of 4.1% among films, against a bar of 3.5% and 19% for predicting no change", "least_change_taken_as_resolved": "7%"}, "dielectric constant κ": {"bar": "missed, with an error in a change of 37% (45% among films), against a bar of 15% and 90% for predicting no change", "least_change_taken_as_resolved": "57%"}, "Tauc gap": {"bar": "missed, with an error in a change of 23%, against a bar of 9% and 39% for predicting no change", "least_change_taken_as_resolved": "26%"}, "mean bond length": {"bar": "missed, with an error in a change of 2.7% among films, against a bar of 2% and 22% for predicting no change", "least_change_taken_as_resolved": "4%"}, "mean coordination number": {"bar": "missed, with an error in a change of 13% (15% among films), against a bar of 10% and 69% for predicting no change", "least_change_taken_as_resolved": "17%"}}}, "atoms_in_the_cell": {"Hf": 21, "O": 68, "Ti": 13}, "density_g_per_cm3": 7.325, "youngs_modulus_gpa": 128.608, "mean_coordination": 6.059, "mean_bond_length_angstrom": 2.056, "formation_energy_ev_per_atom": -3.561, "bulk_modulus_gpa": 125.657, "shear_modulus_gpa": 48.37, "failures": [], "structure_from_the_learned_potential": {"cubic_cell_side_angstrom": 10.756, "positions_angstrom": {"Hf": [[4.528, 10.2, 7.008], [6.421, 0.952, 4.166], [9.625, 2.113, 2.783], [2.866, 2.002, 7.558], [3.247, 6.688, 0.857], [3.481, 7.134, 5.779], [6.556, 2.414, 7.248], [0.608, 9.501, 1.966], [1.346, 6.409, 3.421], [9.59, 0.623, 6.38], [2.817, 9.805, 9.852], [4.358, 3.886, 4.626], [5.88, 8.671, 2.603], [1.562, 1.019, 4.613], [1.855, 6.484, 8.653], [6.866, 3.42, 2.082], [0.311, 8.412, 5.793], [9.101, 7.293, 3.071], [3.707, 0.972, 2.174], [10.391, 3.787, 8.187], [8.287, 10.347, 1.164]], "O": [[10.03, 0.344, 1.98], [2.806, 5.295, 10.18], [7.79, 2.368, 3.604], [9.319, 2.02, 7.946], [0.115, 5.415, 9.535], [3.785, 2.913, 9.14], [0.845, 3.965, 0.848], [8.822, 5.202, 7.926], [1.311, 2.704, 8.949], [0.646, 10.355, 5.619], [1.895, 7.804, 1.849], [7.165, 6.863, 6.403], [0.82, 4.359, 3.833], [7.313, 6.982, 2.036], [2.647, 5.452, 4.903], [5.629, 2.578, 5.307], [2.029, 7.941, 4.599], [1.909, 7.808, 7.05], [3.673, 0.02, 0.5], [8.947, 3.95, 1.902], [8.581, 6.048, 10.616], [8.204, 5.722, 4.337], [10.516, 8.681, 3.633], [4.856, 10.341, 3.058], [1.257, 4.99, 7.338], [3.067, 2.693, 1.086], [2.053, 10.648, 2.924], [7.681, 1.245, 6.014], [6.855, 9.684, 7.754], [5.12, 5.63, 5.645], [5.959, 10.175, 5.43], [2.708, 0.02, 8.155], [9.451, 8.69, 1.36], [7.366, 10.326, 2.925], [6.215, 6.976, 9.274], [3.796, 6.163, 7.72], [10.11, 1.464, 4.624], [10.431, 6.169, 2.055], [0.897, 9.917, 10.669], [6.901, 2.091, 9.204], [0.257, 7.769, 9.251], [5.068, 7.355, 1.072], [5.887, 4.715, 3.392], [4.936, 8.233, 6.573], [1.139, 2.324, 6.277], [8.548, 8.348, 9.262], [3.258, 3.531, 6.284], [10.082, 4.185, 6.068], [2.773, 5.328, 2.312], [3.228, 0.547, 5.744], [7.259, 8.109, 4.172], [5.468, 2.044, 2.551], [3.072, 2.568, 3.709], [8.963, 0.086, 10.028], [0.879, 2.092, 2.776], [9.438, 3.452, 10.079], [6.26, 4.687, 0.583], [9.857, 7.224, 7.048], [6.66, 9.327, 0.411], [7.978, 1.745, 1.009], [4.969, 1.325, 7.536], [8.874, 9.467, 5.857], [10.457, 10.136, 7.878], [2.798, 7.805, 9.968], [10.457, 6.59, 4.79], [4.727, 9.438, 9.032], [6.189, 4.38, 7.655], [4.863, 7.417, 3.847]], "Ti": [[9.966, 4.855, 0.621], [2.521, 3.435, 10.206], [10.165, 9.455, 9.431], [9.424, 6.728, 8.933], [1.366, 4.148, 5.695], [8.489, 1.896, 9.849], [6.385, 6.316, 4.424], [9.129, 5.775, 6.043], [1.841, 3.556, 2.364], [5.646, 6.041, 7.566], [6.449, 8.868, 9.349], [6.756, 6.34, 0.364], [7.181, 8.858, 6.066]]}}, "structure_relaxed_by_dft": {"cubic_cell_side_angstrom": 10.736, "positions_angstrom": {"Hf": [[4.518, 10.189, 6.985], [6.404, 0.964, 4.173], [9.605, 2.138, 2.778], [2.854, 1.988, 7.541], [3.237, 6.666, 0.864], [3.494, 7.117, 5.753], [6.584, 2.394, 7.243], [0.615, 9.489, 1.97], [1.333, 6.401, 3.416], [9.576, 0.628, 6.355], [2.824, 9.782, 9.832], [4.349, 3.875, 4.599], [5.876, 8.672, 2.598], [1.545, 1.041, 4.599], [1.865, 6.484, 8.637], [6.847, 3.398, 2.051], [0.327, 8.401, 5.779], [9.075, 7.287, 3.067], [3.697, 0.951, 2.176], [10.362, 3.776, 8.18], [8.277, 10.341, 1.173]], "O": [[10.004, 0.338, 2.011], [2.792, 5.281, 10.164], [7.77, 2.379, 3.592], [9.213, 2.05, 7.909], [0.108, 5.418, 9.528], [3.791, 2.915, 9.1], [0.836, 3.961, 0.847], [8.803, 5.204, 7.925], [1.301, 2.693, 8.942], [0.637, 10.34, 5.593], [1.875, 7.773, 1.845], [7.163, 6.857, 6.396], [0.817, 4.327, 3.825], [7.281, 6.943, 2.058], [2.638, 5.443, 4.902], [5.628, 2.592, 5.314], [2.042, 7.93, 4.581], [1.923, 7.8, 7.035], [3.7, 10.725, 0.505], [8.906, 3.961, 1.89], [8.562, 6.046, 10.599], [8.192, 5.714, 4.332], [10.518, 8.642, 3.631], [4.826, 10.305, 3.078], [1.258, 4.971, 7.345], [3.044, 2.657, 1.063], [2.039, 10.624, 2.928], [7.668, 1.219, 5.969], [6.85, 9.671, 7.743], [5.119, 5.602, 5.622], [5.947, 10.15, 5.416], [2.704, 0.024, 8.141], [9.419, 8.671, 1.384], [7.332, 10.318, 2.92], [6.212, 6.964, 9.253], [3.804, 6.143, 7.701], [10.1, 1.481, 4.61], [10.408, 6.151, 2.048], [0.906, 9.903, 10.66], [6.84, 2.085, 9.221], [0.266, 7.773, 9.223], [5.052, 7.355, 1.073], [5.871, 4.697, 3.367], [4.951, 8.213, 6.55], [1.102, 2.311, 6.301], [8.548, 8.352, 9.253], [3.224, 3.5, 6.237], [10.065, 4.184, 6.065], [2.776, 5.303, 2.323], [3.21, 0.562, 5.735], [7.256, 8.101, 4.156], [5.446, 2.038, 2.548], [3.071, 2.539, 3.683], [8.953, 0.105, 10.022], [0.881, 2.073, 2.744], [9.414, 3.445, 10.064], [6.23, 4.683, 0.57], [9.864, 7.201, 7.038], [6.66, 9.288, 0.426], [7.963, 1.748, 1.021], [4.979, 1.312, 7.506], [8.873, 9.441, 5.853], [10.449, 10.169, 7.877], [2.792, 7.786, 9.963], [10.445, 6.57, 4.783], [4.717, 9.408, 9.003], [6.204, 4.358, 7.619], [4.86, 7.389, 3.838]], "Ti": [[9.945, 4.867, 0.62], [2.524, 3.424, 10.174], [10.16, 9.46, 9.42], [9.417, 6.728, 8.92], [1.363, 4.146, 5.696], [8.446, 1.904, 9.835], [6.367, 6.283, 4.381], [9.111, 5.771, 6.039], [1.836, 3.539, 2.346], [5.655, 6.021, 7.546], [6.44, 8.858, 9.33], [6.737, 6.336, 0.363], [7.162, 8.835, 6.048]]}}, "run_times": ["melt and quench on the learned potential PET-MAD-S 1.6, 6 runs (99 to 102 atoms): 4,121 to 4,817 s each on 4 vCPUs (Intel Xeon).", "r²SCAN+rVV10 relaxation in VASP, 6 runs (99 to 102 atoms): 651 to 1,808 s each on 16 vCPUs (AMD EPYC, Intel Xeon).", "r²SCAN response to a field in VASP, 4 runs (102 atoms): 1,065 to 2,160 s each on 16 vCPUs (AMD EPYC, Intel Xeon).", "r²SCAN+rVV10 force constants in VASP, 4 runs (102 atoms): 607 to 870 s each on 16 vCPUs (AMD EPYC, Intel Xeon).", "r²SCAN+rVV10 elastic constants in VASP, 6 runs (99 to 102 atoms): 1,079 to 1,830 s each on 16 vCPUs (AMD EPYC, Intel Xeon).", "HSE06 levels in VASP, 4 runs (102 atoms): 193 to 242 s each on 16 vCPUs (Intel Xeon).", "r²SCAN optical spectrum in VASP, 4 runs (102 atoms): 663 to 1,268 s each on 16 vCPUs (AMD EPYC, Intel Xeon)."]}